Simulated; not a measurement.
{"formula": "Be2SeS", "space_group": "P-4m2", "property": "Bader charges", "method": {"name": "r²SCAN, with Bader's analysis of the density", "program": "our DFT code", "known_error": "In our tests on over 100 crystals, our DFT code's and VASP's mean charges of an element differed by 0.01 e in the median, and by about 0.3 e at most, in perchlorates, where our DFT code's match a calculation with all the electrons."}, "notes": ["A Bader charge is not an oxidation state: in a salt it's usually smaller, and in an alloy it also counts how the atoms share the space.", "Our own script averages the atoms' charges, and gives any maximum of the density on a bond between two like atoms of a non-metal or metalloid to those atoms.", "The remaining notes are on the crystal's structure and ground state.", "The gap in r²SCAN is typically 20 to 30% too narrow, by our tests."], "caution": "The crystal's structure or ground state is in some doubt; see the notes after the results.", "structure": {"cell": {"a": 3.547, "c": 5.013}, "sites": [["Be", "2g", 0, 0.5, 0.2634], ["Se", "1a", 0, 0, 0], ["S", "1c", 0.5, 0.5, 0.5]], "relaxed_in": "r²SCAN", "starting_structure": "a calculated one, made by putting other elements into a structure from the Materials Project or the Crystallography Open Database and relaxing it with the learned potential PET-OMat"}, "values": {"mean_charges_e": {"Be": 1.66, "Se": -1.62, "S": -1.69}, "mean_basin_volumes_Å3": {"Be": 2.1, "Se": 30.7, "S": 28.1}}, "ground_state": {"method": "r²SCAN", "program": "our DFT code", "energy_above_hull_meV_per_atom": 16, "magnetic_order": "none"}, "notes_on_the_results": {"notes": ["The remaining notes are on the crystal's structure and ground state.", "Another structure of this formula, one from Alexandria in space group I-42d, lies 6 meV per atom below the crystal."]}, "run_times": {"this_property": ["Our DFT code, r²SCAN single point with Bader charges (4 atoms, 576 k-points): 7 s on 4 vCPUs (AMD EPYC)."]}}